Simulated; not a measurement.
{"formula": "TiVO3", "space_group": "R3c", "property": "refractive index and optical absorption", "method": {"name": "r²SCAN+U by independent particles, moved to HSE06's gap, without excitons, local fields, phonons or spin–orbit coupling", "program": "dft", "known_error": "We have no test on magnets, and in our tests on 54 other crystals with direct gaps over 1.2 eV, it missed the refractive index measured below the gap by 3% on average."}, "notes": ["In a magnet one shift for all transitions is crude, and those within an ion's own shell, which colour many such crystals, are missing.", "HSE06 can hold up moments and open a false gap in a compound that is really a metal, as many with one d electron or a mixed valence are.", "The onsets share the error of HSE06's gap. In our tests on seven magnetic oxides of Ti or V, HSE06's gap was 0.9 to 2.2 eV wider than the measured one.", "Coordinates of k are in the reciprocal axes of the conventional cell.", "The remaining notes are on the crystal's structure and ground state.", "In our tests on oxides, the gap in r²SCAN with a U missed measured ones by 0.5 eV on average, and was about as often too wide as too narrow.", "r²SCAN+U can choose the wrong magnetic order, or give one to a crystal that really has none."], "caution": "The crystal's structure or ground state is in some doubt; see the notes after the results.", "structure": {"cell": {"a": 5.079, "c": 13.974}, "sites": [["Ti", "6a", 0, 0, 0], ["V", "6a", 0, 0, 0.2004], ["O", "18b", 0.0122, 0.3688, 0.2685]], "relaxed_in": "r²SCAN+U (U = 1.4 eV on Ti and 1 eV on V)", "starting_structure": "a calculated one from the Materials Project"}, "values": {"refractive_index_at_long_wavelengths": 2.99, "electronic_permittivity": 8.97, "refractive_index_at_589_nm": 3.43, "refractive_index_at_589_nm_by_polarisation": {"across c": 3.54, "along c": 3.19}, "birefringence_at_long_wavelengths": 0.089, "birefringence_at_589_nm": 0.352, "abbe_number": null, "onset_of_direct_absorption_at_1_per_μm_eV": 1.67, "onset_above_band_gap_eV": 0.43, "onset_of_direct_absorption_at_10_per_μm_eV": 1.71, "direct_absorption_at_589_nm_per_μm": 58, "efficiency_of_an_ideal_solar_cell_0.5_μm_thick_by_direct_absorption_percent": 19.1}, "ground_state": {"method": "r²SCAN+U", "program": "dft", "energy_above_hull_meV_per_atom": 16, "magnetic_order": "antiferromagnetic"}, "notes_on_the_results": {"notes": ["Every transition is moved up by 0.56 eV, which makes the least direct gap 1.67 eV, as in HSE06. The band gap in HSE06 is 1.25 eV, and without phonons nothing is absorbed between the two.", "The transition across r²SCAN+U's least direct gap, at a point near k = (0.11, 0.07, 0.81), is weak: its Kane energy 2|p|²/m is 0.05 eV, as a mean over polarisations (0.08 across c and 0.01 along c). No transition at that point up to 3.0 eV higher has a mean Kane energy of 1 eV. But absorption is strong just above that gap, so the transition across the least direct gap doesn't describe the edge.", "Up to 9 eV, the mean ε₂, smoothed, has peaks of 19 at 2.0 eV, 1.7 at 4.1 eV, 6.8 at 5.9 eV and 7.1 at 8.0 eV.", "Light of 589 nm lies above the direct gap, so the index there is the real part of a complex one, which we haven't tested and which can change fast with the wavelength. The mean index doesn't rise from 656 nm to 486, where it is 4.51 and 1.71, so it has no Abbe number.", "Sunlight (AM1.5G) offers 37.7 mA/cm² above the band gap of 1.25 eV, of which a film 500 nm thick on a mirror, with no reflection at its front, absorbs 22.2 by direct transitions. With only the radiative loss of a perfect absorber with that gap, a film's efficiency would be 19.1%. With so indirect a gap a real film also absorbs with a phonon's help, as silicon does, and could be far more efficient.", "The remaining notes are on the crystal's structure and ground state.", "The crystal lies 16 meV per atom above another structure of this formula, one from the Materials Project in space group R-3."]}, "run_times": {"this_property": ["HSE06 single point with band energies (10 atoms, 4×4×4 k-mesh, bands at 3 k-points, spin-polarised): 54 s on 16 vCPUs (AMD EPYC).", "PBEsol+U single point (10 atoms, 3×3×3 k-mesh, spin-polarised): 3 s on 4 vCPUs (AMD EPYC).", "HSE06 single point (10 atoms, 4×4×4 k-mesh, spin-polarised): 29 s on 16 vCPUs (AMD EPYC).", "r²SCAN+U single point with independent-particle optics, 2 runs (10 atoms, 432 k-points, spin-polarised): 24 s (1 k-point for the optics, 33 empty bands) and 95 s (46 empty bands) on 16 vCPUs (AMD EPYC).", "Together these used 54 vCPU-minutes."]}}